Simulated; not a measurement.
{"what": "the Si 2p and O 1s XPS lines at a defect", "defect": "a vacancy of O", "place": "5.4 Å into the amorphous SiO₂ from interface 2, GaN(1-100) under SiO₂", "stack": "SiO₂ on GaN(1-100)", "series": ["XPS lines: the O vacancy in a stack of SiO₂ on GaN(1-100), by its depth at interface 2, GaN(1-100) under SiO₂"], "model": "The clean cell has 269 atoms and is 12.7 × 10.4 Å in the plane. It repeats 13 Å of GaN and 12 Å of amorphous SiO₂, with no vacuum. In the plane the GaN has r²SCAN's lattice constant (a = 3.184 Å). The film is one small, fully bonded network of about 2.2 g/cm³, which stands in for the glass. Each face has seven Ga–O and seven N–Si bonds to the film. The cell is one of 48 networks that were annealed by switching bonds under a model of springs, with four H atoms on chosen sorts of site. The learned potential PET-MAD relaxed the lowest, and r²SCAN chose among eight for a low energy, a clean gap, a small field in the channel and a usual density. The cell was aged until 47 anneals and pushes with PET-MAD proposed nothing that r²SCAN put 0.01 eV lower. r²SCAN then relaxed its atoms and its period. A real interface has many local structures, and this is only one.", "method": "XPS binding energies by ΔSCF in VASP 6.6.1, with plane waves to 420 eV and PAW potentials, in the screened hybrid HSE06, the meta-GGA r²SCAN and the GGA PBEsol, each self-consistent. A binding energy is the total energy with one core electron taken from one atom, less the ground state's, with the atoms held. The valence electrons relax about the hole. The hole is spherical and has no spin, and the other core electrons are frozen, so there are no multiplets, spin–orbit splittings, satellites or widths. The structures were relaxed beforehand in our DFT code's HSE06. The runs have the one k-point (¼, ¼, ¼). The electron leaves the cell, and the hole's periodic images are removed by this study's own solution of Komsa and Pasquarello's model, with the layers' calculated optical permittivities. That leaves a lone hole at its nearest interface, with the thick layer on each side going on for ever, and with any layer of under 8.5 Å between them as it is. No layer has free carriers. The defect has the lowest form that a search found near its site, from starts that were built by rule or proposed by learned potentials. It's named as it was built, and its bonds show what it became. Only a few of the added and near atoms have a hole. Most near ones were picked for a bond to an added atom or for the largest change of their potential in our DFT code, so they aren't typical. Each charge has the spin that a search for lower electronic states found in our DFT code, and keeps it with the hole. Of the charges that stayed at the defect, those given are up to three that HSE06 has lowest as the Fermi level crosses the gap of GaN, with the one at its top, and the neutral one of a bare O vacancy. None under −4 was tried, and those over +4 only for some impurities and added protons. The defect's own images are removed by that model too, with static permittivities, and its cell is lined up with the clean stack at the far atoms. The PAW files are Ga_d, H, N, O and Si_GW. VASP's warning from BRMIX comes once, as a charged cell's run starts from neutral atoms' densities, and is harmless there. Where mixing didn't settle, a run went on by direct minimisation, and any error from FEXCP is that first try's.", "known_errors": "Against measurements, this study's HSE06 values (r²SCAN's at metals) were off on average by 0.32 eV (28.4%) in 55 shifts of atoms at interfaces or defects (with the right sign in 50 of the 51 of 0.3 eV or more), 0.33 eV (12.1%) in 16 shifts between layers (with the right sign in 16 of the 16 of 0.3 eV or more) and 0.42 eV (42% of a typical shift of 1 eV) in 38 lines counted from another element's or from a metal's Fermi level. Our marks are 25% with nine right signs in ten for each of the first two groups, and 0.5 eV for the third. By those, the first misses. Without GeO₂'s values, whose miss led us to change Ge's PAW file, the first group was 0.29 eV (26.6%) off, and the first misses. 49 more measured values have no calculated one. A measured peak's assignment to a bonding is itself often inferred, and some were measured on another shell, as Ga's and Ge's 3d. Of the shifts in the first two groups, Si's 36 were 0.20 eV (10.8%) off; O's 12 were 0.50 eV (32.1%) off. As a test of the frozen core, HSE06's shifts between gas molecules were set against all-electron ΔSCF in PySCF: Si 2p was, on average over 5 shifts, 0.26 eV (12%) too large; O 1s was, on average over 15 shifts, 0.02 eV (1%) off. In r²SCAN, a cell of twice the area moved six shifts in three clean stacks by up to 0.04 eV (4% of a shift of 1 eV), and a 4 × 4 mesh of k-points by up to 0.01. A shift between two layers includes this model's interface dipole. Its error can only be judged from the band offsets, which have the functional's own error too. Over this study's defects the size checks average 0.02, 0.03 and 0.07 eV at charges 0, ±1 and ±2 (about 9, 3 and 6% of the initial-state changes), though far-reaching forms have none. At ±3 and ±4, where few have one, the correction for the defect's images averages 0.4 eV (25%). No higher charge has one, so those are the least sure. ", "notes": ["No value is given where a run didn't converge or gave no result. That is so in HSE06 for Si179 in charge +2.", "No value is given where the hole pulls an empty level under the filled ones, and draws electrons into it, which sudden photoemission need not do. That is so in r²SCAN and PBEsol for Si179 in charge +2."], "conventions": "A shift is positive where the binding energy is higher, and counts from a layer's mean line in the clean stack: Si 2p and O 1s from that of the amorphous SiO₂. A mean line is that of the layer's regular inner atoms, with their mean initial state and the mean screening of up to three of them. A shift's initial-state part is that of the core's Kohn–Sham level in the ground state, and its final-state part is the rest, which comes from how the hole is screened. Each binding energy is calculated as a difference from the same line in a gas, and put on an absolute scale by the measured Si 2p at 107.3 eV in SiH₄ (as given in Ozaki, arXiv:1607.05544, 2016) and O 1s at 539.9 eV in H₂O (as given in Huang, J. Chem. Theory Comput., 20, 7990, 2024). A shift uses no measured value. The valence edge of GaN is its bulk's, at the layer's middle in the clean stack, in each functional's own bands, and a crystal's includes spin–orbit coupling. Its distance from this cell's last filled level is our DFT code's, with r²SCAN's for PBEsol. A measurement from the Fermi level is higher by that level's height over the edge. An IAO charge is an atom's charge in our DFT code's intrinsic atomic orbitals, in HSE06, without the hole. Atoms keep their numbers in the clean stack. A depth counts from the plane that divides two layers, which an interface's own atoms can lie on either side of. Both interfaces are GaN(1-100) under SiO₂. Added atoms follow the last. A change is an atom's binding energy with the defect, less its own in the clean stack. Places in Å count from the defect's centre, with z across the layers. A size check is what a cell of twice the area, relaxed again, would add to a line's initial-state part, going by the potential at that atom in our DFT code's HSE06. The values don't include it.", "mean_lines_of_the_clean_stack": [{"line": "Si 2p", "layer": "amorphous SiO₂", "inner_atoms": 19, "of_which_a_hole_counts_in_the_mean": 3, "shift_eV": "the zero", "Si 2p binding energy from the valence edge of GaN, eV": {"HSE06": 100.63, "r²SCAN": 101.19, "PBEsol": 101.28}, "standard_deviation_of_their_initial_state_shifts_in_PBEsol_eV": 0.22, "slope_of_the_layer's_initial_state_shifts_along_z_in_PBEsol_eV_per_nm": 0.37, "part of the line that is screening by the other layers, in the continuum model, eV": -0.16}, {"line": "O 1s", "layer": "amorphous SiO₂", "inner_atoms": 36, "of_which_a_hole_counts_in_the_mean": 3, "shift_eV": "the zero", "O 1s binding energy from the valence edge of GaN, eV": {"HSE06": 529.73, "r²SCAN": 530.36, "PBEsol": 530.69}, "standard_deviation_of_their_initial_state_shifts_in_PBEsol_eV": 0.16, "slope_of_the_layer's_initial_state_shifts_along_z_in_PBEsol_eV_per_nm": 0.37, "part of the line that is screening by the other layers, in the continuum model, eV": -0.13}], "the_same_atoms_in_the_clean_stack": [{"atom": "Si179", "place": "5.7 Å into the amorphous SiO₂ from interface 2", "bonds_angstrom": {"O264": 1.611, "O226": 1.631, "O255": 1.632, "O213": 1.647}, "iao_charge": 1.85, "Si 2p shift, eV": {"HSE06": 0.38, "r²SCAN": 0.38, "PBEsol": 0.37}, "parts_of_PBEsol's_shift_eV": {"initial_state": 0.36, "final_state": 0.01}}, {"atom": "Si173", "place": "5.8 Å into the amorphous SiO₂ from interface 2", "bonds_angstrom": {"O264": 1.602, "O250": 1.605, "O218": 1.608, "O267": 1.624}, "iao_charge": 1.86, "Si 2p shift, eV": {"HSE06": 0.1, "r²SCAN": 0.09, "PBEsol": 0.09}, "parts_of_PBEsol's_shift_eV": {"initial_state": 0.05, "final_state": 0.04}}, {"atom": "O262", "place": "4.1 Å into the amorphous SiO₂ from interface 2", "bonds_angstrom": {"Si180": 1.623, "Si177": 1.627}, "bond_angles_degrees": [137], "iao_charge": -0.92, "O 1s shift, eV": {"HSE06": 0.01, "r²SCAN": 0.0, "PBEsol": -0.02}, "parts_of_PBEsol's_shift_eV": {"initial_state": 0.2, "final_state": -0.22}}], "with_the_defect": [{"charge": "+2", "net_spin_moment_mu_B": 0, "Fermi levels at which our DFT code's HSE06 has it lowest of the charges that stayed at the defect, in eV over the valence edge of GaN where that layer comes nearest, in a gap of 3.21 eV": [0.0, 0.68], "place": "5.5 Å into the amorphous SiO₂ from interface 2", "new_bonds_angstrom": {"Si173–O262": 1.85}, "atoms_with_a_hole": [{"atom": "Si179", "which": "2.0 Å from the defect's centre", "place": "5.8 Å into the amorphous SiO₂ from interface 2", "bonds_angstrom": {"O255": 1.562, "O226": 1.579, "O213": 1.579}, "bond_angles_degrees": [119, 120, 121], "iao_charge": 1.91, "size_check_eV": -0.13}, {"atom": "Si173", "which": "2.7 Å from the defect's centre", "place": "5.6 Å into the amorphous SiO₂ from interface 2", "bonds_angstrom": {"O250": 1.586, "O218": 1.591, "O267": 1.629, "O262": 1.848}, "iao_charge": 1.83, "Si 2p shift, eV": {"HSE06": 2.66, "r²SCAN": 2.56, "PBEsol": 2.42}, "parts_of_PBEsol's_shift_eV": {"initial_state": 2.62, "final_state": -0.2}, "change_eV": {"HSE06": 2.56, "r²SCAN": 2.47, "PBEsol": 2.33}, "parts_of_PBEsol's_change_eV": {"initial_state": 2.56, "final_state": -0.23}, "size_check_eV": -0.04}, {"atom": "O262", "which": "4.3 Å from the defect's centre", "place": "4.5 Å into the amorphous SiO₂ from interface 2", "bonds_angstrom": {"Si177": 1.786, "Si180": 1.8, "Si173": 1.848}, "bond_angles_degrees": [87, 126, 131], "iao_charge": -0.85, "O 1s shift, eV": {"HSE06": 3.2, "r²SCAN": 3.12, "PBEsol": 2.96}, "parts_of_PBEsol's_shift_eV": {"initial_state": 3.64, "final_state": -0.68}, "change_eV": {"HSE06": 3.19, "r²SCAN": 3.12, "PBEsol": 2.98}, "parts_of_PBEsol's_change_eV": {"initial_state": 3.44, "final_state": -0.46}, "size_check_eV": 0.07}], "near_atoms_angstrom": {"Si179": [-0.49, -1.94, -0.34], "O267": [0.53, 2.12, 0.96], "O249": [1.45, 0.69, -1.8], "O255": [0.95, -2.22, 0.22], "O226": [-1.68, -1.75, 0.67], "Si173": [-0.52, 2.64, -0.17], "O213": [-0.74, -1.81, -1.9], "O218": [-1.99, 2.04, -0.26], "O250": [0.05, 2.82, -1.63], "Si166": [2.99, 0.28, -1.59], "O216": [3.03, -1.2, -0.99], "Si191": [1.0, 1.97, -2.7], "Si176": [2.62, -2.37, 0.01], "O251": [3.64, 1.36, -0.59], "Si180": [0.75, 3.51, 1.81], "O237": [-3.22, -1.13, -2.14], "O268": [-0.6, -0.33, 4.03], "O262": [-0.72, 4.1, 0.95]}, "PBEsol's initial-state changes of the near atoms' lines, with no hole, eV": {"Si179 2p": 3.03, "O267 1s": 2.16, "O249 1s": 1.65, "O255 1s": 2.86, "O226 1s": 2.74, "Si173 2p": 2.56, "O213 1s": 2.81, "O218 1s": 2.26, "O250 1s": 2.1, "Si166 2p": 1.4, "O216 1s": 1.52, "Si191 2p": 1.68, "Si176 2p": 1.61, "O251 1s": 1.13, "Si180 2p": 2.05, "O237 1s": 1.56, "O268 1s": 0.71}}, {"charge": "0", "net_spin_moment_mu_B": 0, "Fermi levels at which our DFT code's HSE06 has it lowest of the charges that stayed at the defect, in eV over the valence edge of GaN where that layer comes nearest, in a gap of 3.21 eV": [0.69, 3.21], "place": "5.5 Å into the amorphous SiO₂ from interface 2", "new_bonds_angstrom": {"Si173–Si179": 2.44}, "atoms_with_a_hole": [{"atom": "Si179", "which": "1.3 Å from the defect's centre", "place": "5.7 Å into the amorphous SiO₂ from interface 2", "bonds_angstrom": {"O226": 1.648, "O255": 1.658, "O213": 1.665, "Si173": 2.442}, "iao_charge": 1.41, "Si 2p shift, eV": {"HSE06": -0.12, "r²SCAN": -0.18, "PBEsol": -0.1}, "parts_of_PBEsol's_shift_eV": {"initial_state": 0.35, "final_state": -0.45}, "change_eV": {"HSE06": -0.5, "r²SCAN": -0.56, "PBEsol": -0.47}, "parts_of_PBEsol's_change_eV": {"initial_state": -0.01, "final_state": -0.46}, "size_check_eV": -0.05}, {"atom": "Si173", "which": "1.4 Å from the defect's centre", "place": "5.7 Å into the amorphous SiO₂ from interface 2", "bonds_angstrom": {"O250": 1.621, "O218": 1.621, "O267": 1.657, "Si179": 2.442}, "iao_charge": 1.4, "Si 2p shift, eV": {"HSE06": -0.42, "r²SCAN": -0.47, "PBEsol": -0.38}, "parts_of_PBEsol's_shift_eV": {"initial_state": 0.05, "final_state": -0.43}, "change_eV": {"HSE06": -0.52, "r²SCAN": -0.57, "PBEsol": -0.47}, "parts_of_PBEsol's_change_eV": {"initial_state": 0.0, "final_state": -0.47}, "size_check_eV": -0.06}, {"atom": "O262", "which": "4.8 Å from the defect's centre", "place": "4.1 Å into the amorphous SiO₂ from interface 2", "bonds_angstrom": {"Si180": 1.62, "Si177": 1.624}, "bond_angles_degrees": [142], "iao_charge": -0.92, "O 1s shift, eV": {"HSE06": -0.03, "r²SCAN": -0.03, "PBEsol": -0.04}, "parts_of_PBEsol's_shift_eV": {"initial_state": 0.18, "final_state": -0.22}, "change_eV": {"HSE06": -0.03, "r²SCAN": -0.03, "PBEsol": -0.03}, "parts_of_PBEsol's_change_eV": {"initial_state": -0.02, "final_state": -0.01}, "size_check_eV": 0.01}], "near_atoms_angstrom": {"Si179": [-0.46, -1.15, -0.24], "Si173": [-0.35, 1.29, -0.24], "O255": [0.95, -1.93, 0.15], "O267": [0.37, 2.08, 1.02], "O250": [0.31, 1.69, -1.67], "O226": [-1.71, -1.54, 0.76], "O213": [-0.84, -1.59, -1.8], "O218": [-1.85, 1.89, -0.37], "Si176": [2.52, -2.36, -0.02], "Si191": [1.24, 1.57, -2.97], "O249": [2.29, 0.39, -2.74], "O251": [3.4, 1.15, -0.5], "O216": [3.21, -1.42, -1.13], "Si166": [3.42, 0.04, -1.68], "Si180": [0.63, 3.53, 1.74], "Si178": [-2.17, -2.18, -2.56], "Si198": [-3.01, -2.5, 1.05], "O262": [-0.57, 4.55, 1.33]}, "PBEsol's initial-state changes of the near atoms' lines, with no hole, eV": {"Si179 2p": -0.01, "Si173 2p": 0.0, "O255 1s": 0.2, "O267 1s": 0.07, "O250 1s": 0.09, "O226 1s": 0.04, "O213 1s": 0.05, "O218 1s": 0.04, "Si176 2p": 0.11, "Si191 2p": 0.07, "O249 1s": 0.07, "O251 1s": 0.05, "O216 1s": -0.03, "Si166 2p": -0.06, "Si180 2p": 0.04, "Si178 2p": 0.02, "Si198 2p": 0.13}}], "agreement_of_the_functionals_on_the_changes": {"margin": 0.1, "all methods": {"on_each_atom's_sign": {"agree": 4, "disagree": 0, "too_close_to_tell": 1}, "on_each_pair's_order": {"agree": 9, "disagree": 0, "too_close_to_tell": 1}}, "r²SCAN against HSE06": {"on_each_atom's_sign": {"agree": 4, "disagree": 0, "too_close_to_tell": 1}, "on_each_pair's_order": {"agree": 9, "disagree": 0, "too_close_to_tell": 1}, "mean_difference": -0.054, "mean_absolute_difference_as_percent_of_the_mean_size": 4.0, "mean_absolute_difference_in_changes_between_atoms_as_percent_of_their_mean_size": 1.9}, "PBEsol against HSE06": {"on_each_atom's_sign": {"agree": 4, "disagree": 0, "too_close_to_tell": 1}, "on_each_pair's_order": {"agree": 9, "disagree": 0, "too_close_to_tell": 1}, "mean_difference": -0.072, "mean_absolute_difference_as_percent_of_the_mean_size": 7.6, "mean_absolute_difference_in_changes_between_atoms_as_percent_of_their_mean_size": 7.6}}, "median minutes for one hole on 32 CPUs, with each functional starting from the last one's orbitals": {"PBEsol": 6.5, "r²SCAN": 7.2, "HSE06": 57.7}, "run_times": ["single points of the ground state in VASP, in PBEsol, then r²SCAN, then HSE06, 3 runs (268 to 269 atoms): 4,502 to 5,685 s each on 32 vCPUs (AMD EPYC, Intel Xeon).", "single points with a core hole in VASP, in PBEsol, then r²SCAN, then HSE06, 15 runs (268 to 269 atoms): 3,485 to 9,803 s each on 32 vCPUs (AMD EPYC, Intel Xeon).", "single points with a core hole in VASP, in PBEsol, then r²SCAN (268 atoms): 2,907 s on 32 vCPUs (AMD EPYC)."]}